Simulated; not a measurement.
{"formula": "Na3TlPa2Te6", "space_group": "C2/m", "property": "band gap", "method": {"name": "HSE06, without phonons or spin–orbit coupling", "program": "dft", "known_error": "We have no test on such magnets, and in our tests on four magnetic dioxides of actinides HSE06 missed the measured gap by 0.3 eV on average."}, "notes": ["Whether the gap is direct is judged in the zone of the magnetic cell, which is twice as large as the crystal's primitive cell and folds its bands.", "Spin–orbit coupling, which is left out, splits a partly filled f shell, and may change this gap markedly.", "The remaining notes are on the crystal's structure and ground state.", "Few compounds of Pa have been made, so a missing competing phase is likelier than usual.", "A partly filled 5f shell has several states in r²SCAN, and a calculation can end in one that is up to 0.1 eV per atom above the lowest, with another gap and another ranking of the magnetic orders.", "r²SCAN+rVV10 can choose the wrong magnetic order, or give one to a crystal that really has none."], "caution": "The crystal's structure or ground state is in some doubt; see the notes after the results.", "structure": {"cell": {"a": 19.516, "b": 4.516, "c": 9.263, "beta": 100.79}, "sites": [["Na", "2a", 0, 0, 0], ["Na", "4i", 0.3453, 0, 0.6602], ["Tl", "2c", 0, 0, 0.5], ["Pa", "4i", 0.3368, 0, 0.1672], ["Te", "4i", 0.1711, 0, 0.0747], ["Te", "4i", 0.1765, 0, 0.6108], ["Te", "4i", 0.4901, 0, 0.23]], "relaxed_in": "r²SCAN+rVV10", "starting_structure": "a calculated one from the Alexandria database"}, "values": {"band_gap_eV": 1.08, "gap_type": "indirect", "least_direct_gap_eV": 1.44, "band_gap_with_spin_orbit_eV": null}, "ground_state": {"method": "r²SCAN+rVV10", "program": "dft", "energy_above_hull_meV_per_atom": 46, "band_gap_eV": 0.69, "band_gap_with_spin_orbit_eV": 0.53, "magnetic_order": "antiferromagnetic"}, "notes_on_the_results": {"notes": ["HSE06 with spin–orbit coupling isn't set up here for magnets. The change that the coupling makes in r²SCAN+rVV10 would leave a gap of 0.92 eV, but what it does to this partly filled shell there needn't hold in HSE06.", "The remaining notes are on the crystal's structure and ground state.", "The ground state's moments on protactinium are the spins alone, without the orbital moments that spin–orbit coupling brings. The real moments on protactinium, and their order, may be quite different, or they may vanish.", "The ground state's band edges weren't searched for again with spin–orbit coupling, so its gap with that may be too wide."]}, "run_times": {"this_property": ["HSE06 single point with band energies, 2 runs (24 atoms, 12 k-points, bands at 6 k-points, spin-polarised): 28 to 74 min each on 32 vCPUs (Intel Xeon).", "PBEsol+U single point (24 atoms, 6 k-points, spin-polarised): 6.6 min on 16 vCPUs (Intel Xeon).", "PBEsol+U single point (24 atoms, 6 k-points, spin-polarised): 43 s on 4 vCPUs (Intel Xeon).", "PBEsol+U search for the lowest filling of the orbitals (24 atoms, 6 k-points, spin-polarised, light settings): 13 min on 4 vCPUs (Intel Xeon).", "Together these used 57 vCPU-hours."]}}